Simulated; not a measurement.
{"formula": "TaMn4Ru", "space_group": "F-43m", "property": "orbital make-up of the electronic states", "method": {"name": "r²SCAN, with Löwdin's projections of the states", "program": "our DFT code", "known_error": "In our tests on 61 crystals, our DFT code and VASP agreed within 0.05 eV on a centre and 1 point on a share nine times in ten, but another choice of orbitals often changes a share by 10 to 60% of itself, and typically moves a centre by 0.1 eV, or by 0.3 for an early metal's d and 0.7 for a metal's p."}, "notes": ["Our DFT code projects the states on free atoms' orbitals, made orthogonal by Löwdin's method, and our own script averages over energy, so counts and shares are approximate.", "A shell's centre is the mean energy of the middle 80% of its filled states, over all its element's atoms, and its marks are the means around their 10% and 90% points. Its count includes its share of the bonds, so a formally empty shell has one too.", "Energies are from the Fermi level, and states are counted down to −12 eV, or −17 for Ta 5d. A shell may have gaps between its marks, so its centre is a mean and needn't be a level. Weight in a distant band can pull a mark far out, and the centre too.", "Densities of states are of both spins, and are converged to about 5%, except beside narrow peaks and in dips. Those at the Fermi level are averaged over about 0.1 eV, so beside a steep edge they take in its tail.", "The rest of the states lies in shells that aren't named, such as most elements' outer s, or in no orbital, as between the atoms. Most metals' empty p shells aren't projected on, so their neighbours' counts and shares take in part of that weight.", "These states are calculated without spin–orbit coupling, which would split Ta 5d.", "The remaining notes are on the crystal's structure and ground state.", "r²SCAN can give a metal moments that are too large, or that the real one lacks, and can choose the wrong order."], "caution": "The crystal's structure or ground state is in some doubt; see the notes after the results.", "values": {"filled_shells": {"Ta 5d": {"electrons_per_atom": 4.1, "centre_eV": -2.5, "lower_mark_eV": -4.9, "upper_mark_eV": -0.6}, "Mn 3d": {"electrons_per_atom": 5.7, "centre_eV": -2.87, "lower_mark_eV": -4.7, "upper_mark_eV": -0.8}, "Ru 4d": {"electrons_per_atom": 7.4, "centre_eV": -2.55, "lower_mark_eV": -4.6, "upper_mark_eV": -0.7}}, "states_at_the_fermi_level_per_eV_per_atom": 0.63, "mean_states_per_eV_per_atom_in_ranges_from_the_fermi_level": {"−1.5 to 0 eV": 0.99, "−0.3 to 0 eV": 0.71, "0 to 0.3 eV": 0.9, "0 to 1.5 eV": 1.17}, "shares_at_the_fermi_level_percent": {"Mn 3d": 62, "Ru 4d": 15, "Ta 5d": 13, "the rest": 10}, "states_at_the_fermi_level_per_eV_per_atom_of_its_element": {"Ta 5d": 0.5, "Mn 3d": 0.58, "Ru 4d": 0.57}}, "structure": {"cell": {"a": 6.846}, "sites": [["Ta", "4a", 0, 0, 0], ["Mn", "16e", 0.6246, 0.6246, 0.6246], ["Ru", "4c", 0.25, 0.25, 0.25]], "relaxed_in": "r²SCAN", "starting_structure": "a calculated one from the Alexandria database"}, "ground_state": {"method": "r²SCAN", "program": "our DFT code", "energy_above_hull_meV_per_atom": 160, "magnetic_order": "ferrimagnetic", "kind_of_order_is_decided_in_this_method": false}, "notes_on_the_results": {"notes": ["Within 1.5 eV of the Fermi level the density of states, per eV and atom and averaged over about 0.1 eV, is highest (1.52) at +1.05 eV. Within 1.5 eV of the Fermi level it is lowest (0.59) at −0.05 eV.", "The remaining notes are on the crystal's structure and ground state.", "The magnetic order is undecided, since the lowest states are too close to rank with confidence.", "In its magnetic order, a distortion strains the crystal by up to 2.7% and shifts atoms by up to 0.02 Å, which is averaged out in the structure that is given."]}, "run_times": {"this_property": ["Our DFT code, r²SCAN single point with density of states (6 atoms, 10×10×10 k-mesh, 19×19×19 k-mesh for the density of states, spin-polarised): 1.8 min on 16 vCPUs (AMD EPYC)."]}}